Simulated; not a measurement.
{"formula": "CaAl4S7", "space_group": "Pmn2_1", "property": "point defect", "of": {"defect": "interstitial S"}, "method": {"name": "r²SCAN supercell at one k-point, searched from several starting structures in PBEsol, corrected for its size, and set against HSE06's band edges", "program": "VASP 6.6.1, with our DFT code for the band edges and the permittivity, and pydefect 0.10.1 for the correction"}, "notes": ["Charges from +4 to −2 were calculated, in a supercell of 96 atoms whose images lie 12.5 Å apart. There, at one mean-value k-point, away from Γ, VASP relaxed 23 defect structures with PBEsol, and then, with r²SCAN, the best at each charge that the defect held. A relaxation stops, often at its first step in the second functional, once it is predicted to gain under 4 meV more in the first or 8 meV in the second, and that gain is counted. One that runs out of steps may have up to 50 meV left. The size correction (after Kumagai and Oba) uses a static permittivity of 6.9 to 8.2 by axis.", "The remaining notes are on the crystal's structure and ground state.", "The gap in r²SCAN is typically 20 to 30% too narrow, by our tests."], "caution": "Some of these results are doubtful; see the notes after them.", "structure": {"cell": {"a": 15.119, "b": 6.263, "c": 6.065}, "sites": [["Ca", "2a", 0, 0.0793, 0], ["Al", "4b", 0.1203, 0.6522, 0.2228], ["Al", "4b", 0.2493, 0.8352, 0.7341], ["S", "2a", 0, 0.812, 0.3603], ["S", "4b", 0.1184, 0.7286, 0.8612], ["S", "4b", 0.1191, 0.3064, 0.3114], ["S", "4b", 0.2448, 0.8176, 0.3543]], "relaxed_in": "r²SCAN", "starting_structure": "a guess, made by putting other elements into another crystal's structure, and relaxing or resizing it with learned potentials"}, "values": {"host_band_gap_eV": 4.52, "stable_charges": [2, 0, -2], "further_charges_may_be_stable": true, "transition_levels": [{"charges": "+2/0", "above_valence_band_eV": 1.31, "below_conduction_band_eV": 3.21}, {"charges": "0/-2", "above_valence_band_eV": 2.68, "below_conduction_band_eV": 1.84}], "formation_energy_with_fermi_level_at_valence_band_top_eV": {"+3": -1.38, "+2": -1.39, "+1": -0.04, "0": 1.24, "-1": 4.26, "-2": 6.6}, "formation_energy_with_fermi_level_in_mid_gap_eV": 1.24, "growth_for_these_energies": {"favours_the_defect": "most", "chemical_potentials_from_elements_at_0_K_eV": {"S": 0.0}, "in_equilibrium_with": ["the phases into which the crystal would decompose, in its place", "elemental S"]}, "opposite_growth": {"chemical_potentials_from_elements_at_0_K_eV": {"S": -2.07}, "in_equilibrium_with": ["the phases into which the crystal would decompose, in its place", "elemental Al", "solid Al₂S₃ from the Materials Project"], "adds_to_formation_energy_eV": 2.07}, "capture_of_a_carrier": {"charge_before": -2, "captures": "hole", "zero_phonon_line_eV": 2.34, "relaxation_energy_eV": 0.64, "mean_phonon_energy_meV": 28, "huang_rhys_factor": 22.7, "classical_barrier_to_nonradiative_capture_eV": 1.12, "emission_peak_if_radiative_eV": 1.69, "emission_width_at_300_K_eV": 0.45}}, "ground_state": {"method": "r²SCAN", "program": "our DFT code", "energy_above_hull_meV_per_atom": 53, "magnetic_order": "none"}, "notes_on_the_results": {"notes": ["Aligned by the mean electrostatic potential, HSE06's valence-band top lies 0.45 eV below r²SCAN's, and its conduction-band bottom 0.16 eV above r²SCAN's, whose gap is 3.92 eV with the supercell's settings. Unless it is said below, a deep level stays put while those edges move, so its depth changes by that edge's shift.", "The level (+2/0) takes more than one electron at once, but there the charge +1 lies 0.03 eV higher, so near that a negative U isn't shown. The level (0/−2) takes more than one electron at once (negative U), and there the charge −1 lies 0.34 eV higher.", "At a charge of −2, it has 2 Al at 2.31 Å and 1 Ca at 2.56 Å, and 2 Al atoms have moved 0.8 Å towards it. At a charge of 0, it has 1 S at 2.13 Å and 1 Al at 2.36 Å. At a charge of +2, it has 2 S at 2.09 Å, and one Ca atom has moved 2.1 Å away from it.", "These energies put the crystal 53 meV per atom above its competing phases of other formulas, so it is taken as level with them, which narrows the chemical potentials' range or fixes them.", "At a charge of −2 the defect can capture a hole from the valence-band top, which frees 2.34 eV. The atoms then move, by 6.2 amu^½ Å in mass-weighted distance, and give 0.64 eV to phonons, so the emission peaks at 1.69 eV. Of that relaxation, 0.13 eV is the correction for the cell's size, mostly for the ions' polarisation beyond it. The motion and its forces are only those within the cell. By the forces that set off that motion, the phonons' mean energy is 28 meV, and so the Huang–Rhys factor is 23. That makes the band 0.32 eV wide at half its height in the cold, and 0.45 eV at 300 K. The two states' parabolas cross 1.1 eV up, which is the classical barrier to capture without light. Any error in HSE06's gap passes into these energies. This capture is at the level (−1/−2), 2.34 eV above the valence-band top and 2.18 eV below the conduction-band bottom. That isn't among the levels above, since the state at a charge of −1 misses being stable by 0.34 eV where it comes nearest. In that state, with one unpaired electron and 57% of the atoms' spin on one S, it has 2 Al at 2.40 to 2.46 Å, 1 Ca at 2.63 Å and 1 S at 2.72 Å. Stiff modes rule the phonons' mean energy, so the Huang–Rhys factor is a lower bound. The hole is taken from its band's edge, though by this method it first traps itself in this crystal, by 0.45 eV, which would lower the zero-phonon line by as much. In our tests in GaN, this method's emission peaks were 0.15 to 0.9 eV too low.", "With the Fermi level at the valence-band top, the formation energy is 0.01 eV at a charge of +4. By these runs that charge is never stable, and in a larger cell the defect may not keep it.", "With the Fermi level less than 0.69 eV above the valence-band top, or less than 1.22 eV below the conduction-band bottom, its energy is below zero, so it would form until it had pushed the Fermi level back. No growth is in equilibrium with so unstable a crystal. Its own atoms' chemical potentials are on average 0.05 eV higher than those that are used, and one element's may be many times that, which would shift the formation energies, but not the levels.", "The size correction reaches 1.9 eV, so the energy at a charge of +3 is less sure. Each charge's spin was chosen at a k-point that splits degenerate levels, and in PBEsol unless another came close there, so a higher one may be the true one. Only its likeliest places were calculated, so a lower one may have been missed. At a charge of +2 it has pushed one Ca so far that it may have taken that atom's site, and left that atom as the interstitial. The two may then cost less apart. Only the nearest neighbours are listed, so longer bonds may be left out. HSE06 often makes so wide a gap too narrow, by a few tenths of an eV or, in the widest, by over 2 eV, so levels may lie further from one edge or both than is given, and one just inside the true gap may be missed. The edges' error also passes into the formation energies of charged states, and of those with a shallow or localised carrier."], "on_the_method": {"known_error": "This sort of defect wasn't checked systematically, but donors' levels deeper than 0.1 eV were 0.4 eV from measured ones on average, and anion vacancies' 0.6 eV; formation energies were 0.5 eV off for Schottky and Frenkel pairs, nearly all in halides, and a like calculation of neutral oxygen vacancies was 0.8 eV off."}}, "run_times": {"this_property": ["Our DFT code, r²SCAN single point (24 atoms, 18 k-points): 22 s on 4 vCPUs (AMD EPYC).", "Our DFT code, HSE06 single point with band energies (24 atoms, 12 k-points, bands at 5 k-points): 2.7 min on 16 vCPUs (AMD EPYC).", "Our DFT code, r²SCAN single point with band energies (24 atoms, 36 k-points, bands at 4 k-points): 35 s on 4 vCPUs (AMD EPYC).", "Our DFT code, r²SCAN DFPT Γ-point phonons, permittivity and Born charges with their ground state (24 atoms, 18 k-points, further k-points of its own for the field's response): 76 s on 16 vCPUs (AMD EPYC).", "pydefect, finite-size charge corrections, 26 runs: 2 to 3 s each on 4 vCPUs (AMD EPYC), summing to 55 s.", "Its runs, timed or not, include those on the perfect crystal, and any on an element, but not those behind its hull of competing phases."]}}